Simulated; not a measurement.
{"formula": "La2Ni4IrSb3", "space_group": "P-4m2", "property": "Mössbauer parameters", "of": {"nucleus": "193Ir"}, "method": {"name": "r²SCAN", "program": "dft", "known_error": "These runs use the DFT code's usual PAW data, as the ground state did."}, "notes": ["The hyperfine field rests on the calculated magnetic order, leaves out its orbital and dipolar parts, which can be as large, and isn't given as a value. It has hardly been tested at this nucleus, and may be several times off.", "Spin–orbit coupling is left out, which can move the gradients at and beside Ir and Sb. In our tests it moved some heavy elements' by next to nothing, and Bi's in Bi₂Se₃ by over half.", "The gradients are those of the magnetic state, whose order, uneven filling of the orbitals or slight distortion can give a site a gradient or an asymmetry that the structure's symmetry forbids.", "The remaining notes are on the crystal's structure and ground state.", "The magnetic orders were compared without spin–orbit coupling, which is strong on Ir, and can change which is lowest.", "r²SCAN can give a metal moments that are too large, or that the real one lacks, and can choose the wrong order."], "caution": "The crystal's structure or ground state is in some doubt; see the notes after the results.", "structure": {"cell": {"a": 4.363, "c": 10.14}, "sites": [["La", "2g", 0, 0.5, 0.2495], ["Ni", "1a", 0, 0, 0], ["Ni", "1b", 0.5, 0.5, 0], ["Ni", "2g", 0, 0.5, 0.622], ["Ir", "1c", 0.5, 0.5, 0.5], ["Sb", "1d", 0, 0, 0.5], ["Sb", "2g", 0, 0.5, 0.8728]], "relaxed_in": "r²SCAN", "starting_structure": "a calculated one from the Alexandria database"}, "values": {"sites": {"Ir": {"isomer_shift_mm_per_s": 0.44, "quadrupole_splitting_mm_per_s": 1.23, "Vzz_1e21_V_per_m2": 7.96, "asymmetry": 0, "Vzz_axis": "along c", "contact_hyperfine_field_T": null}}}, "ground_state": {"method": "r²SCAN", "program": "dft", "energy_above_hull_meV_per_atom": 76, "magnetic_order": "antiferromagnetic", "kind_of_order_is_decided_in_this_method": false}, "notes_on_the_results": {"notes": ["The parameters are for atoms at rest. Velocities are for the γ ray of 73 keV. The splitting has the sign of eQVzz, for the ground level's tabulated quadrupole moment Q of +751 mb (Stone, IAEA, INDC(NDS)-0833, 2021).", "At Ir the calculation gives a contact hyperfine field of size 18.6 T.", "By Löwdin's projections in the DFT code, Ir's d orbitals hold 8.16 electrons, and dxy + dx²−y² − (dxz + dyz)/2 − dz² is +0.03, with z along the axis of Vzz. These counts move charge from anions to cations, so they compare only between sites with like neighbours, and to about 0.03 electron. A positive imbalance makes Vzz more positive, but uneven p orbitals, which aren't counted, often outweigh it.", "The isomer shift is against Ir metal, from the density at the nucleus by a straight line that is fitted to the measured shifts of 7 sites. So few sites make the known error itself unsure, and five of them are complex ions, which we calculated in salts of our own choice.", "The remaining notes are on the crystal's structure and ground state.", "The magnetic order is undecided, since the lowest states are too close to rank with confidence."]}, "run_times": {"this_property": ["r²SCAN single point with electric field gradients (20 atoms, 484 k-points, spin-polarised): 2.0 min on 16 vCPUs (Intel Xeon).", "r²SCAN single point with electric field gradients on a coarser k-mesh as a check (20 atoms, 256 k-points, spin-polarised): 6.2 min on 16 vCPUs (Intel Xeon).", "r²SCAN single point (20 atoms, 256 k-points, spin-polarised): 91 s on 16 vCPUs (AMD EPYC).", "Together these used 2.6 vCPU-hours."]}}